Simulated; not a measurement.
{"material": "Pnma Co₂Si(001) on P6₃/mmc MoSe₂(0001)", "family": "metals on semiconductors and insulators", "design": {"substrate": "MoSe2", "film": "Co2Si", "fit": 1}, "method": "One abrupt interface between two stoichiometric slabs in vacuum, at 0 K, with the film strained to the substrate. Indices are on the axes of each space group's standard setting. Each crystal was relaxed beforehand in r²SCAN+rVV10 in VASP. The learned potential PET-MAD ranked its faces and endings, and with D3 chose the arrangement, and but for magnetic metals and some other magnets set the film's thinning and inner displacements and each slab's far face, which DFT holds as they are. r²SCAN+rVV10 in our DFT code (PAW, 480 eV, dipole correction) relaxed up to 6 Å on each side of the interface, and the same atoms of each slab alone, for up to three pairs of endings. The values are those of the pair with the highest work of separation less the cost of its two cuts, which is the potential's less what the bare slabs gain in DFT. Band edges are those of the unstrained bulk crystals in HSE06, plus any spin–orbit shift from r²SCAN in VASP, lined up by the atoms' potentials in each slab's middle, and followed to the interface along any field there.", "check_against_measurements": {"summary": "The barriers were compared with published measurements on 249 pairs, whatever face was measured and with a pair's two barriers related by its measured gap, and were 0.45 eV off for electrons and 0.53 for holes (root mean square), with the largest misses on wide gaps. Their differences between two substrates under one metal beat predicting none, though for electrons only narrowly without the gaps of over 5 eV, but those between two metals on one substrate didn't: they were 0.44 eV off against 0.38, though 70% of those measured at 0.2 eV or more had the right sign. The works were compared with those of 62 pairs, mostly from liquid drops on ceramics or glass and then raised by 28% (the median by which the solid metals' calculated surface energies exceed their liquids' measured surface tensions), and were 0.76 J/m² too high on average, most of all on nitrides, SiC and diamond, and their differences were worse than predicting none (1.04 against 0.54 J/m²). The dipole is unchecked. Where two metals' barriers were calculated to differ by 0.65 eV or more, the measured difference was typically a third of that, so a ranking of metals is the calculation's, and may not hold in real contacts. The 25 electron barriers that were calculated at 0.6 eV or less, with 1.5 eV or more for holes, were 0.5 eV too low on average. About a fifth of the library was added after this comparison: most of its magnets, ordered alloys and semimetals, every crystal of over 24 atoms, and those with Pr, Nd or a noble gas. Eleven electron barriers with those metals, seven of them Cr's, were then 0.77 eV off, or 0.43 without Cr on BN, which was 2.2 eV too low. Three more were stopped unfinished.", "properties": {"electron barrier": {"bar": "missed, with an error in a change of substrate of 0.63 eV, against a bar of 0.40 and 1.31 for predicting no change", "least_change_taken_as_resolved": "0.65 eV"}, "hole barrier": {"bar": "missed, with an error in a change of substrate of 0.80 eV, against a bar of 0.40 and 1.71 for predicting no change", "least_change_taken_as_resolved": "0.8 eV"}}, "failed": {"a barrier's change between two metals on one substrate": "an error of 0.44 eV, against a bar of 0.40 and 0.38 for predicting no change", "work of separation": "an error in a change of 1.04 J/m², against a bar of 0.45 and 0.54 for predicting no change"}}, "known_limit": "Against measurements of liquid metals on crystals with a gap, this method's works of separation did worse than predicting no change. They are those of ideal, clean faces, and can be many times the measured ones, above all on diamond, SiC and nitrides.", "warnings": ["Co₂Si is taken to have no magnetic order, and so has no spin here, whether or not r²SCAN would give it a moment.", "Nothing tests how far the two crystals would react in time, or whether this interface could be grown. Other faces, endings or oxygen contents can give very different values."], "substrate": {"formula": "MoSe2", "space_group": "P6_3/mmc", "lattice_lengths_A": [3.31, 3.31, 13.126], "face": "(0001)", "cells_in_the_ending": 1, "outer_planes_before_relaxing": "Se, Mo at 1.7 Å", "on_the_relaxed_bare_face": "each element's outermost atom lies at a depth of 0.0 Å for Se and 1.7 Å for Mo", "hse06_gap_eV": 1.4, "r2scan_rvv10_gap_without_spin_orbit_coupling_eV": 1.0, "spin_orbit_coupling_included": true, "bare_ionisation_energy_eV": 5.4, "bare_electron_affinity_eV": 4.0}, "film": {"formula": "Co2Si", "space_group": "Pnma", "lattice_lengths_A": [4.798, 3.659, 6.982], "face": "(001)", "cells_in_the_ending": 1, "outer_planes_before_relaxing": "CoSi, Co at 1.1 Å, Co at 1.5 Å, CoSi at 2.4 Å", "on_the_relaxed_bare_face": "each element's outermost atom lies at a depth of 0.0 Å for Co and 0.2 Å for Si", "note": "The lattice lengths are the unstrained crystal's, and the bare levels the strained film's.", "bare_work_function_eV": 4.82}, "fit": "5 cells of Co₂Si(001) on 9 of MoSe₂(0001), with [120] along [5-4-10], in 85.4 Å² and 228 atoms; the film is strained by +0.8% and −3.5% in the plane and +1.0% along its normal", "values": {"electron_barrier_eV": 0.7, "hole_barrier_eV": 0.71, "work_of_separation_J_per_m2": 0.81, "shortest_distance_across_A": 2.31, "interface_dipole_eV": 0.13}, "standard_errors": {}, "definitions": {"electron_barrier_eV": "The substrate's conduction edge less the Fermi level.", "hole_barrier_eV": "The Fermi level less the substrate's valence edge.", "work_of_separation_J_per_m2": "The energy to part the interface into two relaxed slabs, with the film still strained.", "shortest_distance_across_A": "The shortest distance between an atom of the substrate and one of the film.", "interface_dipole_eV": "How far joining raises the film's levels against the substrate's, from where a common vacuum level puts them."}, "search": ["the learned potential PET-MAD, with D3's dispersion, relaxed 32 placings, and has a work of separation of 1.07 J/m² for this one", "MoSe₂ ends, before relaxing and in one cell of its face, in Se, Mo at 1.7 Å", "Co₂Si ends, before relaxing and in one cell of its face, in CoSi, Co at 1.1 Å, Co at 1.5 Å, CoSi at 2.4 Å"], "other_endings": [], "bonding": "shortest distance across 2.31 Å (Co–Se, the film's atom first); contacts within 1.17 times their covalent radii and 0.7 Å of both atoms' shortest: Co–Se 5.9 per nm² at 2.31–2.53 Å", "structure": {"cell_A": [[-1.655, 8.6, 0.0], [-9.93, 0.0, 0.0], [0.0, 0.0, 51.2]], "symbols": "Se Mo Se Se Mo Se Se Mo Se Se Mo Se Se Mo Se Se Mo Se Se Mo Se Se Mo Se Se Mo Se Se Mo Se Se Mo Se Se Mo Se Se Mo Se Se Mo Se Se Mo Se Se Mo Se Se Mo Se Se Mo Se Se Mo Se Se Mo Se Se Mo Se Se Mo Se Se Mo Se Se Mo Se Se Mo Se Se Mo Se Se Mo Se Se Mo Se Se Mo Se Se Mo Se Se Mo Se Se Mo Se Se Mo Se Se Mo Se Se Mo Se Se Mo Se Co Si Co Co Si Co Co Si Co Co Si Co Co Si Co Co Si Co Co Si Co Co Si Co Co Si Co Co Si Co Co Si Co Co Si Co Co Si Co Co Si Co Co Si Co Co Si Co Co Si Co Co Si Co Co Si Co Co Si Co Co Si Co Co Si Co Co Si Co Co Si Co Co Si Co Co Si Co Co Si Co Co Si Co Co Si Co Co Si Co Co Si Co Co Si Co Co Si Co Co Si Co Co Si Co Co Si Co Co Si Co Co Si Co Co Si Co Co Si Co", "substrate_atoms": 108, "positions_from_the_learned_potential_A": [[-4.96, 0.96, 6.51], [-6.62, 1.91, 8.17], [-4.96, 0.95, 9.82], [-6.62, 1.91, 13.1], [-4.96, 0.96, 14.76], [-6.62, 1.91, 16.42], [-4.96, 0.96, 19.66], [-6.62, 1.91, 21.32], [-4.96, 0.96, 22.98], [-6.64, 1.9, 26.25], [-4.94, 0.95, 27.83], [-6.55, 1.88, 29.57], [-6.62, 3.82, 6.51], [-8.27, 4.78, 8.17], [-6.62, 3.82, 9.82], [-8.27, 4.78, 13.1], [-6.62, 3.82, 14.76], [-8.27, 4.78, 16.42], [-6.62, 3.82, 19.66], [-8.27, 4.78, 21.32], [-6.62, 3.82, 22.98], [-8.25, 4.77, 26.22], [-6.61, 3.81, 27.9], [-8.28, 4.79, 29.52], [-8.27, 6.69, 6.51], [-9.93, 7.64, 8.17], [-8.27, 6.69, 9.82], [-9.93, 7.64, 13.1], [-8.27, 6.69, 14.76], [-9.93, 7.64, 16.42], [-8.27, 6.69, 19.66], [-9.93, 7.64, 21.32], [-8.27, 6.69, 22.98], [-9.93, 7.67, 26.26], [-8.25, 6.69, 27.86], [-9.88, 7.59, 29.58], [-1.65, 0.96, 6.51], [-3.31, 1.91, 8.17], [-1.65, 0.95, 9.82], [-3.31, 1.91, 13.1], [-1.66, 0.96, 14.76], [-3.31, 1.91, 16.42], [-1.66, 0.96, 19.66], [-3.31, 1.91, 21.32], [-1.66, 0.96, 22.98], [-3.29, 1.92, 26.18], [-1.65, 0.98, 27.86], [-3.31, 1.92, 29.46], [-3.31, 3.82, 6.51], [-4.96, 4.78, 8.17], [-3.31, 3.82, 9.82], [-4.96, 4.78, 13.1], [-3.31, 3.82, 14.76], [-4.96, 4.78, 16.42], [-3.31, 3.82, 19.66], [-4.96, 4.78, 21.32], [-3.31, 3.82, 22.98], [-4.97, 4.77, 26.22], [-3.3, 3.83, 27.85], [-4.94, 4.78, 29.55], [-4.96, 6.69, 6.51], [-6.62, 7.64, 8.17], [-4.96, 6.69, 9.82], [-6.62, 7.64, 13.1], [-4.96, 6.69, 14.76], [-6.62, 7.64, 16.42], [-4.96, 6.69, 19.66], [-6.62, 7.64, 21.32], [-4.96, 6.69, 22.98], [-6.6, 7.64, 26.18], [-4.95, 6.69, 27.86], [-6.6, 7.65, 29.47], [-8.27, 0.96, 6.51], [-9.93, 1.91, 8.17], [-8.27, 0.95, 9.82], [-9.93, 1.91, 13.1], [-8.27, 0.96, 14.76], [-9.93, 1.91, 16.42], [-8.27, 0.96, 19.66], [-9.93, 1.91, 21.32], [-8.27, 0.96, 22.98], [-9.89, 1.92, 26.25], [-8.27, 0.96, 27.95], [-9.99, 1.97, 29.57], [-9.93, 3.82, 6.51], [-1.65, 4.78, 8.17], [-9.93, 3.82, 9.82], [-1.66, 4.78, 13.1], [-9.93, 3.82, 14.76], [-1.66, 4.78, 16.42], [-9.93, 3.82, 19.66], [-1.66, 4.78, 21.32], [-9.93, 3.82, 22.98], [-1.64, 4.81, 26.22], [-9.92, 3.85, 27.86], [-1.65, 4.76, 29.51], [-1.65, 6.69, 6.51], [-3.31, 7.64, 8.17], [-1.65, 6.69, 9.82], [-3.31, 7.64, 13.1], [-1.66, 6.69, 14.76], [-3.31, 7.64, 16.42], [-1.66, 6.69, 19.66], [-3.31, 7.64, 21.32], [-1.66, 6.69, 22.98], [-3.29, 7.65, 26.23], [-1.65, 6.7, 27.91], [-3.34, 7.7, 29.55], [-8.69, 0.33, 44.69], [-8.24, 8.08, 44.54], [-9.12, 2.48, 43.77], [-6.94, 1.61, 43.41], [-8.59, 0.28, 42.49], [-8.04, 8.01, 42.22], [-8.55, 2.25, 41.38], [-6.32, 1.36, 41.09], [-7.96, 0.03, 40.27], [-7.47, 7.77, 39.84], [-8.45, 2.21, 39.07], [-6.38, 1.39, 38.77], [-8.54, 0.26, 37.87], [-8.13, 8.03, 37.57], [-9.11, 2.48, 36.8], [-6.96, 1.62, 36.37], [-8.6, 0.29, 35.56], [-8.03, 8.0, 35.25], [-8.54, 2.25, 34.44], [-6.33, 1.37, 34.12], [-7.97, 0.05, 33.24], [-7.48, 7.79, 32.84], [-8.36, 2.2, 32.21], [-6.3, 1.37, 31.83], [-6.04, 7.21, 44.69], [-3.94, 6.36, 44.54], [-4.81, 0.76, 43.77], [-4.29, 8.49, 43.41], [-5.94, 7.16, 42.49], [-3.74, 6.29, 42.22], [-4.25, 0.53, 41.38], [-3.68, 8.24, 41.09], [-5.31, 6.91, 40.27], [-3.16, 6.05, 39.84], [-4.15, 0.49, 39.07], [-3.74, 8.26, 38.77], [-5.89, 7.14, 37.87], [-3.82, 6.31, 37.57], [-4.81, 0.76, 36.79], [-4.31, 8.49, 36.36], [-5.95, 7.17, 35.55], [-3.72, 6.28, 35.27], [-4.24, 0.52, 34.4], [-3.68, 8.24, 34.11], [-5.33, 6.92, 33.22], [-3.18, 6.02, 32.88], [-4.04, 0.45, 32.1], [-3.58, 8.15, 31.83], [-1.74, 5.49, 44.69], [-9.57, 4.64, 44.54], [-2.17, 7.64, 43.77], [-9.92, 6.77, 43.41], [-1.64, 5.44, 42.49], [-9.37, 4.57, 42.22], [-1.6, 7.41, 41.38], [-9.3, 6.52, 41.09], [-1.01, 5.19, 40.27], [-8.79, 4.33, 39.84], [-1.5, 7.37, 39.07], [-9.36, 6.54, 38.77], [-1.59, 5.42, 37.87], [-9.45, 4.59, 37.57], [-2.16, 7.64, 36.8], [-9.94, 6.77, 36.36], [-1.65, 5.44, 35.55], [-9.36, 4.56, 35.26], [-1.58, 7.39, 34.43], [-9.3, 6.52, 34.07], [-1.03, 5.17, 33.22], [-8.78, 4.37, 32.85], [-1.43, 7.33, 32.2], [-9.3, 6.52, 31.78], [-7.37, 3.77, 44.69], [-5.26, 2.92, 44.54], [-7.79, 5.92, 43.77], [-5.62, 5.05, 43.41], [-7.26, 3.72, 42.49], [-5.06, 2.85, 42.22], [-7.23, 5.69, 41.38], [-5.0, 4.8, 41.09], [-6.64, 3.47, 40.27], [-4.49, 2.61, 39.84], [-7.13, 5.65, 39.07], [-5.06, 4.82, 38.77], [-7.22, 3.7, 37.87], [-5.15, 2.88, 37.57], [-7.79, 5.92, 36.8], [-5.63, 5.06, 36.37], [-7.28, 3.73, 35.55], [-5.05, 2.84, 35.26], [-7.22, 5.69, 34.42], [-5.0, 4.81, 34.12], [-6.65, 3.5, 33.24], [-4.51, 2.6, 32.86], [-7.01, 5.64, 32.16], [-4.93, 4.76, 31.83], [-3.06, 2.05, 44.69], [-0.96, 1.2, 44.54], [-3.49, 4.2, 43.77], [-1.31, 3.33, 43.41], [-2.96, 2.0, 42.49], [-0.76, 1.13, 42.22], [-2.92, 3.97, 41.38], [-0.7, 3.08, 41.09], [-2.33, 1.75, 40.27], [-0.18, 0.89, 39.84], [-2.83, 3.93, 39.07], [-0.76, 3.1, 38.77], [-2.91, 1.98, 37.87], [-0.84, 1.16, 37.57], [-3.48, 4.2, 36.8], [-1.33, 3.33, 36.36], [-2.97, 2.0, 35.55], [-0.75, 1.12, 35.26], [-2.91, 3.95, 34.42], [-0.69, 3.07, 34.07], [-2.35, 1.73, 33.21], [-0.19, 0.88, 32.87], [-2.74, 3.87, 32.15], [-0.61, 3.04, 31.79]], "relaxed_positions_A": [[-4.96, 0.96, 6.51], [-6.62, 1.91, 8.17], [-4.96, 0.95, 9.82], [-6.62, 1.91, 13.1], [-4.96, 0.96, 14.76], [-6.62, 1.91, 16.42], [-4.96, 0.96, 19.66], [-6.62, 1.91, 21.32], [-4.96, 0.96, 22.98], [-6.65, 1.9, 26.21], [-4.94, 0.96, 27.8], [-6.54, 1.89, 29.54], [-6.62, 3.82, 6.51], [-8.27, 4.78, 8.17], [-6.62, 3.82, 9.82], [-8.27, 4.78, 13.1], [-6.62, 3.82, 14.76], [-8.27, 4.78, 16.42], [-6.62, 3.82, 19.66], [-8.27, 4.78, 21.32], [-6.62, 3.82, 22.98], [-8.25, 4.77, 26.16], [-6.6, 3.82, 27.85], [-8.25, 4.8, 29.46], [-8.27, 6.69, 6.51], [-9.93, 7.64, 8.17], [-8.27, 6.69, 9.82], [-9.93, 7.64, 13.1], [-8.27, 6.69, 14.76], [-9.93, 7.64, 16.42], [-8.27, 6.69, 19.66], [-9.93, 7.64, 21.32], [-8.27, 6.69, 22.98], [-9.93, 7.68, 26.23], [-8.24, 6.69, 27.8], [-9.84, 7.59, 29.57], [-1.65, 0.96, 6.51], [-3.31, 1.91, 8.17], [-1.65, 0.95, 9.82], [-3.31, 1.91, 13.1], [-1.66, 0.96, 14.76], [-3.31, 1.91, 16.42], [-1.66, 0.96, 19.66], [-3.31, 1.91, 21.32], [-1.66, 0.96, 22.98], [-3.29, 1.93, 26.14], [-1.67, 0.98, 27.83], [-3.32, 1.93, 29.44], [-3.31, 3.82, 6.51], [-4.96, 4.78, 8.17], [-3.31, 3.82, 9.82], [-4.96, 4.78, 13.1], [-3.31, 3.82, 14.76], [-4.96, 4.78, 16.42], [-3.31, 3.82, 19.66], [-4.96, 4.78, 21.32], [-3.31, 3.82, 22.98], [-4.96, 4.77, 26.17], [-3.3, 3.84, 27.82], [-4.94, 4.79, 29.51], [-4.96, 6.69, 6.51], [-6.62, 7.64, 8.17], [-4.96, 6.69, 9.82], [-6.62, 7.64, 13.1], [-4.96, 6.69, 14.76], [-6.62, 7.64, 16.42], [-4.96, 6.69, 19.66], [-6.62, 7.64, 21.32], [-4.96, 6.69, 22.98], [-6.6, 7.65, 26.13], [-4.96, 6.69, 27.8], [-6.59, 7.65, 29.43], [-8.27, 0.96, 6.51], [-9.93, 1.91, 8.17], [-8.27, 0.95, 9.82], [-9.93, 1.91, 13.1], [-8.27, 0.96, 14.76], [-9.93, 1.91, 16.42], [-8.27, 0.96, 19.66], [-9.93, 1.91, 21.32], [-8.27, 0.96, 22.98], [-9.9, 1.91, 26.22], [-8.27, 0.97, 27.93], [-10.01, 1.97, 29.55], [-9.93, 3.82, 6.51], [-1.65, 4.78, 8.17], [-9.93, 3.82, 9.82], [-1.66, 4.78, 13.1], [-9.93, 3.82, 14.76], [-1.66, 4.78, 16.42], [-9.93, 3.82, 19.66], [-1.66, 4.78, 21.32], [-9.93, 3.82, 22.98], [-1.64, 4.82, 26.19], [-9.92, 3.85, 27.83], [-1.64, 4.78, 29.5], [-1.65, 6.69, 6.51], [-3.31, 7.64, 8.17], [-1.65, 6.69, 9.82], [-3.31, 7.64, 13.1], [-1.66, 6.69, 14.76], [-3.31, 7.64, 16.42], [-1.66, 6.69, 19.66], [-3.31, 7.64, 21.32], [-1.66, 6.69, 22.98], [-3.28, 7.66, 26.19], [-1.64, 6.71, 27.88], [-3.36, 7.68, 29.52], [-8.69, 0.32, 44.75], [-8.24, 8.07, 44.61], [-9.11, 2.47, 43.83], [-6.94, 1.6, 43.47], [-8.58, 0.27, 42.56], [-8.04, 8.0, 42.29], [-8.55, 2.24, 41.45], [-6.32, 1.35, 41.15], [-7.96, 0.02, 40.33], [-7.46, 7.76, 39.91], [-8.45, 2.2, 39.13], [-6.38, 1.37, 38.84], [-8.54, 0.25, 37.93], [-8.12, 8.02, 37.64], [-9.09, 2.46, 36.85], [-6.94, 1.6, 36.42], [-8.61, 0.28, 35.61], [-8.04, 8.0, 35.3], [-8.55, 2.24, 34.48], [-6.32, 1.36, 34.11], [-8.0, 0.05, 33.26], [-7.49, 7.78, 32.9], [-8.39, 2.22, 32.22], [-6.36, 1.32, 31.82], [-6.04, 7.2, 44.75], [-3.94, 6.35, 44.61], [-4.81, 0.75, 43.83], [-4.29, 8.48, 43.47], [-5.94, 7.15, 42.56], [-3.74, 6.28, 42.29], [-4.24, 0.52, 41.45], [-3.67, 8.23, 41.15], [-5.31, 6.9, 40.33], [-3.16, 6.04, 39.91], [-4.15, 0.48, 39.13], [-3.73, 8.25, 38.84], [-5.89, 7.13, 37.93], [-3.82, 6.3, 37.64], [-4.79, 0.74, 36.84], [-4.29, 8.47, 36.41], [-5.96, 7.16, 35.6], [-3.74, 6.27, 35.31], [-4.23, 0.51, 34.45], [-3.67, 8.22, 34.1], [-5.36, 6.92, 33.24], [-3.19, 6.01, 32.93], [-4.08, 0.44, 32.14], [-3.6, 8.24, 31.8], [-1.74, 5.48, 44.75], [-9.56, 4.63, 44.61], [-2.16, 7.63, 43.83], [-9.92, 6.76, 43.47], [-1.63, 5.43, 42.56], [-9.36, 4.56, 42.29], [-1.6, 7.4, 41.45], [-9.3, 6.51, 41.15], [-1.01, 5.18, 40.33], [-8.79, 4.32, 39.91], [-1.5, 7.36, 39.13], [-9.36, 6.53, 38.84], [-1.59, 5.41, 37.93], [-9.45, 4.58, 37.64], [-2.14, 7.62, 36.84], [-9.92, 6.76, 36.41], [-1.66, 5.43, 35.6], [-9.37, 4.55, 35.3], [-1.58, 7.39, 34.47], [-9.3, 6.51, 34.08], [-1.06, 5.17, 33.23], [-8.79, 4.38, 32.92], [-1.48, 7.33, 32.21], [-9.36, 6.52, 31.78], [-7.36, 3.76, 44.75], [-5.26, 2.91, 44.61], [-7.79, 5.91, 43.83], [-5.61, 5.04, 43.47], [-7.26, 3.71, 42.56], [-5.06, 2.84, 42.29], [-7.22, 5.68, 41.45], [-5.0, 4.79, 41.15], [-6.63, 3.46, 40.33], [-4.48, 2.6, 39.91], [-7.13, 5.64, 39.13], [-5.06, 4.81, 38.84], [-7.21, 3.69, 37.93], [-5.14, 2.86, 37.64], [-7.77, 5.9, 36.84], [-5.61, 5.04, 36.41], [-7.28, 3.72, 35.6], [-5.06, 2.84, 35.3], [-7.22, 5.68, 34.46], [-5.0, 4.79, 34.11], [-6.68, 3.5, 33.26], [-4.52, 2.58, 32.9], [-7.05, 5.65, 32.17], [-4.97, 4.74, 31.83], [-3.06, 2.04, 44.75], [-0.96, 1.19, 44.61], [-3.49, 4.19, 43.83], [-1.31, 3.32, 43.47], [-2.96, 1.99, 42.56], [-0.76, 1.12, 42.29], [-2.92, 3.96, 41.45], [-0.69, 3.07, 41.15], [-2.33, 1.74, 40.33], [-0.18, 0.88, 39.91], [-2.82, 3.92, 39.13], [-0.75, 3.09, 38.84], [-2.91, 1.97, 37.93], [-0.84, 1.14, 37.64], [-3.46, 4.18, 36.84], [-1.31, 3.31, 36.41], [-2.98, 1.99, 35.59], [-0.76, 1.11, 35.31], [-2.91, 3.94, 34.45], [-0.69, 3.06, 34.06], [-2.38, 1.73, 33.22], [-0.19, 0.89, 32.94], [-2.77, 3.86, 32.17], [-0.62, 3.07, 31.76]], "largest_force_eV_per_A": 0.043}, "notes_on_the_results": {"warnings": ["Co₂Si relaxed to a volume 6% under that of the measured structure from which it started."]}, "run_times": ["structure search with the learned potential PET-MAD and D3 (228 atoms): 335 s on 16 vCPUs (AMD EPYC).", "r²SCAN+rVV10 potentials and edges of a bulk crystal in our DFT code (6 atoms): 5 s on 16 vCPUs (AMD EPYC).", "HSE06 band edges of a bulk crystal in our DFT code (6 atoms): 9 s on 16 vCPUs (AMD EPYC).", "r²SCAN+rVV10 relaxation of a slab in our DFT code, 3 runs (108 to 228 atoms): 165 to 760 s each on 16 vCPUs (AMD EPYC, Intel Xeon).", "r²SCAN+rVV10 single point of a slab in our DFT code (228 atoms): 591 s on 60 vCPUs (Intel Xeon).", "r²SCAN+rVV10 single point of a slab in our DFT code, 2 runs (108 to 120 atoms): 121 to 591 s each on 16 vCPUs (Intel Xeon)."]}